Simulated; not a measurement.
{"formula": "CuTe", "space_group": "Pmmn", "property": "sound speeds, the Debye temperature, and rough estimates of the thermal conductivity", "method": {"name": "Christoffel's equation for sound, starting from the crystal as relaxed in r²SCAN+D3", "program": "dft", "run_in": "r²SCAN+D3", "by_quantity": ["Debye temperature, longitudinal speed of sound, transverse speed of sound: r²SCAN+D3, from the elastic constants"], "in_general": "The elastic constants, from strained cells in the ground state's own method, give the speeds and the Debye temperature. Cahill's model gives the conductivity of a glass, and Slack's formula a rough one for the crystal, with no scattering calculated and the anharmonicity guessed from Poisson's ratio. In our test on 51 measured crystals, with r²SCAN's elastic constants, Slack's was typically off by a factor of 2.6, either way. The ground state's own program gives the stresses. Our own scripts fit the elastic constants to them, and apply the published formulas."}, "structure": {"origin_choice": 2, "cell": {"a": 3.215, "b": 3.974, "c": 7.006}, "sites": [["Cu", "2a", 0.25, 0.25, 0.0366], ["Te", "2b", 0.25, 0.75, 0.2721]], "relaxed_in": "r²SCAN+D3", "starting_structure": "a measured one from the Crystallography Open Database"}, "values": {"longitudinal_sound_speed_of_a_polycrystal_in_km/s": 2.79, "shear_sound_speed_of_a_polycrystal_in_km/s": 1.58, "Debye_mean_of_the_sound_speeds_in_km/s": 1.72, "highest_sound_speed_in_any_direction_in_km/s": 3.68, "lowest_sound_speed_in_any_direction_in_km/s": 1.31, "acoustic_impedance_of_a_polycrystal_in_MRayl": 19.8, "Debye_temperature_from_the_elastic_constants_in_K": 181, "least_lattice_thermal_conductivity_at_300_K_by_Cahill's_model_in_W/(m_K)": 0.41, "lattice_thermal_conductivity_at_300_K_by_Slack's_formula_in_W/(m_K)": null}, "notes_on_the_results": {"notes": ["Sound, from the elastic constants by the DFT code's r²SCAN+D3: in a polycrystal 2.79 km/s lengthwise and 1.58 in shear, from a bulk modulus of 31.6 GPa, a shear modulus of 17.6 GPa and a density of 7.09 g/cm³. Its acoustic impedance is 19.8 MRayl.", "The three waves' speeds in km/s are 2.65, 1.82 and 1.31 along a; 3.68, 1.82 and 1.69 along b; 2.23, 1.69 and 1.31 along c. Over all directions they range from 1.31 to 3.68.", "Debye temperature: 181 K, from a mean speed of 1.72 km/s, which is over the single crystal's directions and weights the slowest waves most.", "Cahill's model gives 0.41 W/(m K) at 300 K for the conductivity that its lattice would have as a glass, which is roughly the least that it could have.", "In r²SCAN+D3 it is a metal, whose electrons carry and scatter heat, so Slack's estimate is left out."]}, "run_times": {"this_calculation": ["r²SCAN+D3 relaxation in a fixed cell for the elastic constants, 6 runs (4 atoms, 4,807 k-points): from 63 s (4 steps) to 5.0 min (5 steps) on 16 vCPUs, summing to 14 min."]}}